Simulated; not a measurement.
{"formula": "Rb2HgO2", "space_group": "I4/mmm", "property": "refractive index and optical absorption", "method": {"name": "r²SCAN by independent particles, moved to HSE06's gap, without excitons, local fields, phonons or spin–orbit coupling", "program": "dft", "known_error": "In our tests on 54 crystals with direct gaps over 1.2 eV, it missed the refractive index measured below the gap by 3% on average, while Abbe numbers were about a quarter too high, and absorption near the edge was often only half the measured."}, "notes": ["If p, d or f levels of Hg form a band edge, spin–orbit coupling mixes them, which can brighten a weak or forbidden transition, though not one that parity forbids, and can shrink the spread between polarisations.", "The onsets share the error of HSE06's gap. In our tests on 150 semiconductors to which it gave 1 to 4 eV, HSE06 missed the measured gap by 0.3 eV on average, and was up to about 1 eV too narrow in ionic ones.", "The remaining notes are on the crystal's structure and ground state.", "The gap in r²SCAN is typically 20 to 30% too narrow, by our tests."], "structure": {"cell": {"a": 4.135, "c": 14.246}, "sites": [["Rb", "4e", 0, 0, 0.3328], ["Hg", "2a", 0, 0, 0], ["O", "4e", 0, 0, 0.1381]], "relaxed_in": "r²SCAN", "starting_structure": "a measured one from the Crystallography Open Database"}, "values": {"refractive_index_at_long_wavelengths": 1.79, "electronic_permittivity": 3.19, "refractive_index_at_589_nm": 1.83, "refractive_index_at_589_nm_by_polarisation": {"across c": 1.7, "along c": 2.08}, "birefringence_at_long_wavelengths": 0.328, "birefringence_at_589_nm": 0.378, "abbe_number": 23, "onset_of_direct_absorption_at_1_per_μm_eV": 4.15, "onset_above_band_gap_eV": 0.63, "onset_of_direct_absorption_at_10_per_μm_eV": 4.25, "direct_absorption_at_589_nm_per_μm": 0, "efficiency_of_an_ideal_solar_cell_0.5_μm_thick_by_direct_absorption_percent": 0.0}, "ground_state": {"method": "r²SCAN", "program": "dft", "energy_above_hull_meV_per_atom": 0, "magnetic_order": "none"}, "notes_on_the_results": {"notes": ["Every transition is moved up by 1.02 eV, which makes the least direct gap 3.65 eV, as in HSE06. The band gap in HSE06 is 3.52 eV, and without phonons nothing is absorbed between the two.", "The transition across r²SCAN's least direct gap, at Γ, is forbidden or nearly so: its Kane energy 2|p|²/m is under 0.01 eV. The first transition at that point whose mean Kane energy is 1 eV or more lies 0.97 eV higher.", "Direct absorption that is under 1 per μm, but can still matter in a thick piece, begins at the least direct gap of 3.65 eV.", "Some polarisation reaches 1 per μm at 4.03 eV, and at 4.61 eV all of them do, a spread of 0.58 eV. By axis, it is first reached at 4.61 eV across c and 4.03 eV along c.", "Up to 11 eV, the mean ε₂, smoothed, has peaks of 1.7 at 4.5 eV, 4.0 at 5.8 eV and 7.7 at 7.2 eV.", "Spin–orbit coupling, which is left out, narrows the band gap by 0.07 eV, but hardly changes the least direct one."]}, "run_times": {"this_property": ["HSE06 single point with band energies (5 atoms, 72 k-points, bands at 3 k-points): 12 s on 16 vCPUs (AMD EPYC).", "r²SCAN single point with independent-particle optics, 2 runs (5 atoms, 147 k-points): 5 s (1 k-point for the optics, 11 empty bands) and 18 s (24 empty bands) on 4 vCPUs (AMD EPYC).", "Together these used 4.7 vCPU-minutes."]}}